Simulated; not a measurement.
{"formula": "CsCeScS5", "space_group": "Cmcm", "property": "relaxed structure and formation energy", "method": {"name": "r²SCAN+rVV10", "program": "dft", "known_error": "On compounds with a large volume per atom in our tests, it missed measured formation enthalpies by 0.06 eV per atom and volumes by 1.7% on average. Its competing phases and elements may have used any of our builds. Put on one zero, their energies agreed within 0.13 meV per atom in nine of ten, but about one magnetic run in fifty ended in another state."}, "notes": ["A learned potential took the relaxation's first steps, and DFT finished it. No distortion of lower symmetry was looked for, except any that an order of spins or orbitals brings, so the crystal may be unstable against one.", "The hull is built from a list of measured and predicted phases of these elements, in the same method. Most of those were relaxed by a learned potential and then loosely by DFT, which in a few left the potential's cell as it was.", "In our tests the cohesive energies of 22 transition metals missed by 0.4 eV per atom on average, and a compound carries its elements' errors in proportion.", "A label such as S1 counts that element's sites, in the structure's order.", "The formation energy is relative to bcc Cs, fcc Ce, hcp Sc (ferromagnetic in r²SCAN+rVV10, unlike the real metal; the moments lower that metal by about 40 meV per Sc atom) and orthorhombic S₈.", "Our list of phases has no other structure of this formula, so none was compared.", "r²SCAN leaves the 4f electron of trivalent Ce at the Fermi level, which can make an insulator a metal. A partly filled 4f shell has several states in r²SCAN, and a calculation can end in one that is up to 0.1 eV per atom above the lowest."], "caution": "Some of these results are doubtful; see the notes after them.", "structure": {"cell": {"a": 3.915, "b": 20.913, "c": 10.09}, "sites": [["Cs", "4c", 0, 0.1617, 0.25], ["Ce", "4c", 0, 0.3841, 0.25], ["Sc", "4a", 0, 0, 0], ["S", "4c", 0, 0.9789, 0.25], ["S", "8f", 0, 0.2, 0.647], ["S", "8f", 0, 0.4182, 0.5154]], "relaxed_in": "r²SCAN+rVV10", "before_relaxation": {"source": "a guess, made by putting other elements into another crystal's structure, and relaxing or resizing it with learned potentials", "space_group": "Cmcm", "cell": {"a": 3.952, "b": 21.134, "c": 10.264}, "sites": [["Cs", "4c", 0, 0.1618, 0.25], ["Ce", "4c", 0, 0.3849, 0.25], ["Sc", "4a", 0, 0, 0], ["S", "4c", 0, 0.9781, 0.25], ["S", "8f", 0, 0.1989, 0.6494], ["S", "8f", 0, 0.4191, 0.5125]]}}, "values": {"formation_energy_eV_per_atom": -1.84, "energy_above_hull_meV_per_atom": 0, "cohesive_energy_eV_per_atom": 4.93, "band_gap_eV": 0.72, "gap_is_direct": false, "least_direct_gap_eV": 0.92, "density_g_per_cm3": 3.85, "volume_Å3_per_atom": 25.82, "magnetic_order": "none", "dimensions_of_bonding": 3, "is_polar": false, "nearest_neighbours_Å": {"S–S": 2.08, "Sc–S": 2.56, "Ce–S": 2.77, "Cs–S": 3.5}, "neighbours": {"Cs": "11 S at 3.50 to 4.08 Å and 2 Cs at 3.91 Å", "Ce": "8 S (2 at 2.77, 2 at 2.79 and 4 at 2.83 Å)", "Sc": "6 S (2 at 2.56 and 4 at 2.60 Å) [ScS₆ octahedron, angles 83 to 97°]", "S1": "2 Sc at 2.56 Å, 2 Ce at 2.79 Å and 1 Cs at 3.82 Å", "S2": "1 S at 2.08 Å, 2 Ce at 2.83 Å and 3 Cs (2 at 3.64 and 1 at 4.08 Å)", "S3": "2 Sc at 2.60 Å, 1 Ce at 2.77 Å and 2 Cs at 3.50 Å"}, "shortest_distances_of_other_pairs_Å": {"Ce–Ce": 3.91, "Sc–Sc": 3.91}, "lowest_mixture_of_other_formulas": [{"formula": "CsCe2S6", "space_group": "Amm2", "share_of_atoms": 0.562, "formation_energy_eV_per_atom": -1.72, "structure_is_by_analogy": true}, {"formula": "CsSc3S5", "space_group": "Pnma", "share_of_atoms": 0.375, "formation_energy_eV_per_atom": -2.177, "structure_is_from": "OQMD"}, {"formula": "Cs2S5", "space_group": "P2_12_12_1", "share_of_atoms": 0.036, "formation_energy_eV_per_atom": -0.779, "structure_is_from": "the Materials Project"}, {"formula": "Cs2S3", "space_group": "Cmc2_1", "share_of_atoms": 0.026, "formation_energy_eV_per_atom": -1.021, "structure_is_from": "the Materials Project"}], "energy_above_that_mixture_meV_per_atom": -1}, "notes_on_the_results": {"notes": ["Through its 8 S, Ce shares faces with 2 Ce, and edges with 4 Sc. Through its 6 S, Sc shares edges with 4 Ce and 2 Sc, and corners with 2 Sc (Sc–S–Sc 160°). That count leaves out Cs.", "The relaxed crystal is itself among the listed phases, one built by analogy with a form of CsScUSe₅.", "No moments survive from a start with parallel spins.", "The band gap is indirect, from a point near k = (0.08, 0, 0) to the zone-boundary point k = (0.5, 0.5, 0). The least direct gap lies at a point near k = (0.11, 0, 0). Here k is in the reciprocal axes of the conventional cell.", "At its size, the gap in r²SCAN+rVV10 is typically 20 to 40% too narrow, by our tests, and can be under half the real one.", "Its Ce comes out tetravalent, with no moment, which is doubtful in a compound without N, O, F or Cl: in our tests Ce was trivalent in all 30 such compounds that had a gap and a measured structure, though most of their formulas ask for that. So the real crystal, if it exists, may have moments on Ce, and then a narrower gap or none, whatever the method's usual error."]}, "run_times": {"relaxation_and_ground_state": ["The learned potential PET-MAD, first guess at the structure, which DFT may not use (16 atoms): 10 s on 4 vCPUs (Intel Xeon).", "r²SCAN+rVV10 single point (16 atoms, 24 k-points, spin-polarised): 40 s on 4 vCPUs (Intel Xeon).", "r²SCAN+rVV10 single point, 2 runs (16 atoms): 13 s (120 k-points) and 22 s (160 k-points) on 16 vCPUs (Intel Xeon).", "r²SCAN+rVV10 relaxation (16 atoms, 40 k-points, 6 steps): 20 s on 16 vCPUs (Intel Xeon).", "r²SCAN+rVV10 single point with band energies, 4 runs (16 atoms, 81 k-points): from 6 s (bands at 25 k-points) to 15 s (bands at 11 k-points) on 16 vCPUs, summing to 39 s.", "Together these used 28 vCPU-minutes."]}}